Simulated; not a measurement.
{"formula": "SnGeSe2", "space_group": "P2_1/m", "property": "Bader charges", "method": {"name": "r²SCAN+rVV10, with Bader's analysis of the density", "program": "our DFT code", "known_error": "In our tests on over 100 crystals, our DFT code's and VASP's mean charges of an element differed by 0.01 e in the median, and by about 0.3 e at most, in perchlorates, where our DFT code's match a calculation with all the electrons."}, "notes": ["Sites are numbered by element in the order of the structure's list, and are given only where an element's atoms differ by 0.05 e or more.", "A Bader charge is not an oxidation state: in a salt it's usually smaller, and in an alloy it also counts how the atoms share the space.", "Our own script averages the atoms' charges, and gives any maximum of the density on a bond between two like atoms of a non-metal or metalloid to those atoms.", "The values leave out spin–orbit coupling."], "caution": "The crystal's structure or ground state is in some doubt; see the notes after the results.", "structure": {"cell": {"a": 4.562, "b": 3.962, "c": 11.282, "beta": 90.44}, "sites": [["Sn", "2e", 0.1061, 0.25, 0.1223], ["Ge", "2e", 0.3724, 0.25, 0.6207], ["Se", "2e", -0.0072, 0.25, 0.3603], ["Se", "2e", 0.4847, 0.25, 0.8444]], "relaxed_in": "r²SCAN+rVV10", "starting_structure": "a calculated one from the Open Quantum Materials Database"}, "values": {"mean_charges_e": {"Sn": 0.86, "Ge": 0.69, "Se": -0.78}, "charges_of_unlike_sites_e": {"Se1": -0.73, "Se2": -0.83}, "mean_basin_volumes_Å3": {"Sn": 23.6, "Ge": 20.7, "Se": 28.8}}, "ground_state": {"method": "r²SCAN+rVV10", "program": "our DFT code", "energy_above_hull_meV_per_atom": 29, "magnetic_order": "none"}, "notes_on_the_results": {"notes": ["The remaining notes are on the crystal's structure and ground state.", "Another structure of this formula, one from the Materials Project in space group Pmc2_1, lies 8 meV per atom below the crystal.", "At its size, the gap in r²SCAN+rVV10 is typically 20 to 40% too narrow, by our tests, and can be under half the real one."]}, "run_times": {"this_property": ["Our DFT code, r²SCAN+rVV10 single point with Bader charges (8 atoms, 192 k-points): 28 s on 4 vCPUs (AMD EPYC)."]}}